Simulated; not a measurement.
{"formula": "Co2FeSi", "space_group": "Fm-3m", "property": "lattice thermal conductivity", "of": {"temperature_K": 600}, "method": {"name": "the phonons' Boltzmann equation with three-phonon, four-phonon and isotope scattering but none by electrons or spins, and wave-like tunnelling between branches, on forces from r²SCAN", "program": "The DFT code, phono3py 4.13 and FourPhonon 1.3, with our own scripts for the force constants", "known_error": "In our test on six metals, against the lattice's part in published calculations that have the electrons' scattering, three came within 15% and three were about 2 to 4 times too high, and four carbides and nitrides that we checked for their high values were 4 to 9 times too high."}, "notes": ["The crystal is taken as perfectly ordered, and any mixing of its elements on one kind of site, as in a solid solution, would usually lower the conductivity, and greatly if their masses differ widely.", "The conductivity is a mean over directions, for the perfect lattice as it is at 0 K, whether or not that survives to this temperature.", "The force constants were fitted to the forces in 72 randomly displaced supercells, without the long-range forces of Born charges, which need a gap.", "The forces are those of its ferromagnetic order at 0 K. Heat that the spins carry is left out, and so is their scattering of phonons.", "In r²SCAN the crystal has no gap, or one of under 0.1 eV. Heat that electrons carry, which is most of a good metal's, is left out, and so is their scattering of phonons. In our test, InAs, InSb and black phosphorus, whose calculated gaps are under 0.1 eV, came within 13% of their measured conductivities. Cu, TiC and θ-TaN came within 15% of the lattice's part in published calculations that have that scattering, but W was 4 times as high. Al was about 2 to 3.5 times as high as published even without it.", "The strongest bonds set the cubic forces' share, which says little of a loosely held atom.", "The carriers' medians are weighted by the heat that each mode carries, and that of the free path needn't be the product of the other two. These medians follow whichever modes still carry the heat, so more scattering can raise them.", "Branches are counted from the lowest at each wavevector.", "The phonons' mesh has 3,375 wavevectors, and a listed mode's share of the heat is that of all its equivalent wavevectors together. The modes nearest Γ also stand for the longer waves that the mesh misses, so their shares, and those of the lowest frequencies, depend on the mesh. The four-phonon rates are sampled at random, so the lifetime and share of a mode that is scattered mostly that way can be far off.", "Tunnelling between branches is in the conductivity, and is left out of the shares of the heat and of the medians. Tunnelling isn't calculated again for any figure in grains, with one isotope or without four-phonon scattering.", "The grains' walls are taken to scatter every phonon.", "The heat capacity and the diffusivity too are the vibrations' alone.", "The supercells' electrons are smeared by 0.2 eV, which weakens any anomaly that comes from the Fermi surface.", "Wavevectors q are in the reciprocal axes of the conventional cell.", "The remaining notes are on the crystal's structure and ground state.", "r²SCAN can give a metal moments that are too large, or that the real one lacks, and can choose the wrong order."], "values": {"conductivity_W_per_m_K": 14, "isotopically_pure_conductivity_W_per_m_K": 14, "conductivity_in_100_nm_grains_W_per_m_K": 11, "lattice_thermal_diffusivity_mm2_per_s": 3.8, "isochoric_heat_capacity_MJ_per_m3_K": 3.65, "heat_carriers": {"median_free_path_nm": 12, "median_speed_km_per_s": 3.3, "median_lifetime_ps": 4.2, "percent_of_heat_capacity_that_carries_half_the_heat": 5.4}, "frequency_below_which_heat_is_carried_cm-1": {"50%": 157, "90%": 255}, "percent_of_heat_by_frequency_cm-1": {"0 to 50": 7, "50 to 100": 20, "100 to 150": 19, "150 to 200": 22, "200 to 250": 20, "250 to 300": 11, "over 300": 1}, "percent_of_heat_by_branch": {"1": 26, "2": 19, "3": 25, "4": 5, "5": 6, "6": 7, "7 to 12": 11}, "modes_that_carry_the_most_heat": [{"branch": 3, "at": "q = (2/15, 0, 0)", "equivalent_wavevectors": 6, "frequency_cm-1": 53, "speed_km_per_s": 6.5, "lifetime_ps": 32, "percent_of_heat": 2.8}, {"branch": 3, "at": "q = (1/15, 1/15, 1/15)", "equivalent_wavevectors": 8, "frequency_cm-1": 51, "speed_km_per_s": 7.3, "lifetime_ps": 16, "percent_of_heat": 2.5}, {"branch": 3, "at": "q = (1/3, 1/5, 1/15)", "equivalent_wavevectors": 48, "frequency_cm-1": 157, "speed_km_per_s": 5.6, "lifetime_ps": 5.4, "percent_of_heat": 1.9}, {"branch": 1, "at": "q = (1/15, 1/15, 1/15)", "equivalent_wavevectors": 8, "frequency_cm-1": 26, "speed_km_per_s": 3.7, "lifetime_ps": 41, "percent_of_heat": 1.7}, {"branch": 2, "at": "q = (1/15, 1/15, 1/15)", "equivalent_wavevectors": 8, "frequency_cm-1": 26, "speed_km_per_s": 3.7, "lifetime_ps": 41, "percent_of_heat": 1.7}, {"branch": 3, "at": "q = (1/5, 1/15, 1/15)", "equivalent_wavevectors": 24, "frequency_cm-1": 92, "speed_km_per_s": 6.7, "lifetime_ps": 5.3, "percent_of_heat": 1.5}, {"branch": 3, "at": "q = (2/15, 2/15, 0)", "equivalent_wavevectors": 12, "frequency_cm-1": 81, "speed_km_per_s": 6.9, "lifetime_ps": 7.6, "percent_of_heat": 1.3}, {"branch": 1, "at": "q = (1/5, 1/15, 1/15)", "equivalent_wavevectors": 24, "frequency_cm-1": 51, "speed_km_per_s": 4.1, "lifetime_ps": 12, "percent_of_heat": 1.2}], "heat_capacity_weighted_anharmonic_linewidth_percent_of_frequency": 0.95, "cubic_forces_at_classical_thermal_displacements_percent_of_harmonic": 19, "four_phonon_percent_of_heat_carrying_phonons_scattering": 16, "tunnelling_percent_of_conductivity": 2}, "structure": {"cell": {"a": 5.6}, "sites": [["Co", "8c", 0.25, 0.25, 0.25], ["Fe", "4a", 0, 0, 0], ["Si", "4b", 0.5, 0.5, 0.5]], "relaxed_in": "r²SCAN", "starting_structure": "a calculated one from the Materials Project"}, "ground_state": {"method": "r²SCAN", "program": "dft", "energy_above_hull_meV_per_atom": 0, "magnetic_order": "ferromagnetic"}, "notes_on_the_results": {"notes": ["The conductivity would be 29% higher without four-phonon scattering, and 3% lower in the relaxation-time approximation.", "Our own correction for the longest sound waves, which phono3py's mesh samples poorly, gives 5% of the conductivity.", "A separate calculation of its harmonic spectrum, by frozen waves, found no imaginary mode at its own wavevectors."]}, "run_times": {"this_property": ["Drawing of randomly displaced supercells: 1 s on 4 vCPUs (AMD EPYC).", "r²SCAN single point, 76 runs (spin-polarised): from 26 s (16 atoms, 100 k-points) to 4.2 min (32 atoms, 63 k-points) on 16 vCPUs, summing to 2.3 h.", "phono3py and FourPhonon, phonon Boltzmann transport with three-phonon scattering and randomly sampled four-phonon processes, after a fit of force constants to given forces (4 atoms, 3,375 three-phonon q-points): 2.6 min on 16 vCPUs (AMD EPYC).", "Together these used 37 vCPU-hours."]}}